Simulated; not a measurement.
{"formula": "BaZn2As2", "space_group": "Pnma", "property": "Seebeck coefficient against doping and temperature", "of": {"carriers": "electrons"}, "method": {"name": "Boltzmann equation at a constant relaxation time, on HSE06's bands with spin–orbit coupling, as our own script fitted them to its levels and r²SCAN's", "program": "The DFT code and BoltzTraP2 26.3.1", "known_error": "In our tests on 16 doped crystals with gaps under 1 eV in r²SCAN, it missed 66 measured coefficients by 20 μV/K in the median, and nine in ten by under 70. Our checks add no k-points between the lines that a note describes, so a value can occasionally be off by several times what they show, above all where many bands cross near an edge, as in a supercell."}, "notes": ["Each mass is that of one parabolic band with as many electrons and the same conductivity or Seebeck coefficient. Those are of the electrons alone, and count the undoped crystal's own among them.", "The values without an axis are for grains of all orientations side by side.", "While one sign of carrier conducts, the coefficient depends on how the relaxation time changes with energy, and not on its length. The second set of values has scattering in proportion to the density of states, which in doped crystals missed measurements by more, nearly always falling short, and sometimes had the wrong sign.", "Doping only moves the Fermi level in the static crystal's bands, which is crude at 10²¹ per cm³. Phonon drag and polarons are left out, and whether the crystal can be so doped or so heated isn't calculated."], "caution": "Some of these results are doubtful; see the notes after them.", "values": {"net_doping_per_cm3": [1e+18, 1e+19, 1e+20, 1e+21], "seebeck_coefficient_microvolt_per_K": {"300 K": [-392, -203, -64, null], "600 K": [-484, -290, -120, null], "900 K": [-424, -345, -168, null]}, "seebeck_coefficient_with_scattering_by_density_of_states_microvolt_per_K": {"300 K": [-346, -161, -39, null], "600 K": [-433, -240, -73, null], "900 K": [-389, -285, -105, null]}, "seebeck_coefficient_by_axis_microvolt_per_K": {"a": {"300 K": [-396, -207, -62, null], "600 K": [-482, -288, -109, null], "900 K": [-235, -331, -152, null]}, "b": {"300 K": [-392, -203, -64, null], "600 K": [-484, -290, -121, null], "900 K": [-492, -348, -170, null]}, "c": {"300 K": [-389, -200, null, null], "600 K": [null, null, null, null], "900 K": [null, null, null, null]}}, "conductivity_over_relaxation_time_1e18_per_ohm_m_s": {"300 K": [0.085, 0.84, 8.0, null], "600 K": [0.082, 0.81, 7.7, null], "900 K": [0.1, 0.77, 7.3, null]}, "conductivity_over_relaxation_time_by_axis_1e18_per_ohm_m_s": {"a": {"300 K": [0.04, 0.4, 4.0, null], "600 K": [0.039, 0.39, 3.7, null], "900 K": [0.056, 0.36, 3.3, null]}, "b": {"300 K": [0.19, 1.8, 17, null], "600 K": [0.18, 1.8, 17, null], "900 K": [0.21, 1.7, 16, null]}, "c": {"300 K": [0.029, 0.29, null, null], "600 K": [null, null, null, null], "900 K": [null, null, null, null]}}, "undoped_seebeck_coefficient_microvolt_per_K": {"600 K": null, "900 K": null}, "undoped_seebeck_coefficient_with_scattering_by_density_of_states_microvolt_per_K": {"600 K": null, "900 K": -178}, "undoped_seebeck_coefficient_by_axis_microvolt_per_K": {"a": {"600 K": 342, "900 K": 212}, "b": {"600 K": -537, "900 K": -393}, "c": {"600 K": null, "900 K": null}}, "undoped_conductivity_over_relaxation_time_1e18_per_ohm_m_s": {"600 K": 0.0029, "900 K": 0.057}, "undoped_conductivity_over_relaxation_time_by_axis_1e18_per_ohm_m_s": {"a": {"600 K": 0.003, "900 K": 0.051}, "b": {"600 K": 0.0045, "900 K": 0.093}, "c": {"600 K": null, "900 K": null}}, "undoped_carriers_of_each_sign_per_cm3": {"600 K": 2.1e+16, "900 K": 4.6e+17}, "fermi_level_above_the_conduction_band_bottom_eV": {"300 K": [-0.05, 0.02, 0.16, null], "600 K": [-0.16, -0.03, 0.15, null], "900 K": [-0.28, -0.11, 0.12, null]}, "conductivity_mass_in_electron_masses": {"300 K": [0.33, 0.34, 0.35, null], "600 K": [0.35, 0.35, 0.36, null], "900 K": [0.36, 0.37, 0.38, null]}, "seebeck_mass_in_electron_masses": {"300 K": [0.46, 0.46, 0.47, null], "600 K": [0.47, 0.47, 0.48, null], "900 K": [0.49, 0.49, 0.52, null]}, "highest_power_factor_over_relaxation_time_1e10_W_per_m_K2_s": {"300 K": 3.9, "600 K": null, "900 K": 24}, "doping_at_that_power_factor_per_cm3": {"300 K": 3e+19, "600 K": null, "900 K": 5e+20}, "seebeck_coefficient_at_that_power_factor_microvolt_per_K": {"300 K": -128, "600 K": null, "900 K": -91}, "with_a_coefficient_of_at_least_100_microvolt_per_K": {"highest_power_factor_over_relaxation_time_1e10_W_per_m_K2_s": {"600 K": 11, "900 K": 23}, "doping_at_that_power_factor_per_cm3": {"600 K": 9e+19, "900 K": 4e+20}, "seebeck_coefficient_at_that_power_factor_microvolt_per_K": {"600 K": -127, "900 K": -101}}, "gap_of_these_bands_eV": 0.72}, "structure": {"cell": {"a": 10.032, "b": 4.246, "c": 10.874}, "sites": [["Ba", "4c", 0.247, 0.25, 0.3262], ["Zn", "4c", 0.048, 0.25, 0.6172], ["Zn", "4c", 0.099, 0.25, 0.0505], ["As", "4c", 0.3504, 0.25, 0.0399], ["As", "4c", 0.4788, 0.25, 0.6595]], "relaxed_in": "r²SCAN", "starting_structure": "a measured one from the Crystallography Open Database"}, "ground_state": {"method": "r²SCAN", "program": "dft", "energy_above_hull_meV_per_atom": 0, "magnetic_order": "none"}, "notes_on_the_results": {"notes": ["The bands are r²SCAN's, corrected by a fit to HSE06's own levels at 36 k-points. Near the edges the fit misses a point that is left out of it by about 3 meV, on average.", "The bands have a gap of 0.72 eV, against a gap of 0.48 eV in r²SCAN with spin–orbit coupling. HSE06 was made self-consistent on a thin k-mesh, which can widen a narrow gap by about 0.05 eV.", "Within 0.3 eV of their bottom, the conduction bands have minima at Γ (one valley).", "The sums count the calculated bands' states within 1.2 eV of the band edges, with BoltzTraP2's limit on the Fermi function's argument (fd._FD_XMAX) set to 60. For the second set, our script finds the mean squared velocity at each energy in bins of 0.005 meV, on up to eight randomly shifted k-meshes.", "BoltzTraP2 interpolated the bands from 530 k-points that symmetry leaves distinct, and misses further points near the edges by about 1 meV. The crystal's lattice planes lie up to 10.9 Å apart, so each k-point near a band edge was put on a line of 16 across the zone, at right angles to those planes. As a check, the sums were repeated with lines of half as many, and with a Fourier series that is smoother from one line to the next, each time with other random shifts. That changes the given tables of Seebeck coefficients and conductivities by 5% or less, with a coefficient's size taken as at least 86 μV/K and at most 500. Any that it changes by over 5%, or doesn't give, is null, as is an axis's coefficient wherever its conductivity is. So is any mass or power factor that rests on one, or itself changes by over 10%, or whose best doping isn't settled.", "The undoped crystal's own electrons and holes change the coefficient by 10 μV/K or more up to 10¹⁸ per cm³ at 900 K, and the second set's often at heavier doping and lower temperature too. Those values hang on the gap, and on giving electrons and holes the same relaxation time.", "The undoped values hang on the gap, and the coefficient above all on the assumption that electrons and holes have the same relaxation time. At 600 K they hold only for a perfect crystal, since a real one's defects can outnumber so few carriers. At 300 K so few carriers cross the gap that they aren't given.", "A Seebeck coefficient is also null where the Fermi level would lie over 0.5 eV beyond the gap, which wasn't calculated.", "The highest power factor is sought among the dopings of 10¹⁷ to 10²¹ per cm³ that give the coefficient the carriers' own sign, and leave the Fermi level within 0.5 eV of the gap. At 900 K its coefficient is under 100 μV/K in size, so the carriers' own conduction of heat would leave a poor thermoelectric.", "The remaining notes are on the crystal's structure and ground state.", "Learned potentials relaxed some other structures of this formula and put them higher, and DFT didn't calculate them, so one may still be lower.", "At its size, the gap in r²SCAN is typically 20 to 40% too narrow, by our tests, and can be under half the real one."]}, "run_times": {"this_property": ["r²SCAN+SOC single point with band energies, 7 runs (20 atoms, 40 k-points): from 29 s (bands at 6 k-points) to 54 s (bands at 38 k-points) on 16 vCPUs (AMD EPYC), summing to 5.5 min.", "Gaussian-process model of a hybrid's correction to the bands, 3 runs: 1 to 2 s each on 4 vCPUs (AMD EPYC), summing to 5 s.", "HSE06+SOC single point with band energies, 5 runs (20 atoms, 8 k-points, bands at 6 k-points, light settings): 90 s to 1.8 min each on 32 vCPUs (AMD EPYC), summing to 8.0 min.", "r²SCAN+SOC single point with band energies, 6 runs (20 atoms, 40 k-points): from 75 s to 3.4 min (both of those: bands at 56 k-points) on 16 vCPUs (Intel Xeon), summing to 13 min.", "BoltzTraP2, band interpolation and Boltzmann transport, 3 runs (20 atoms, 14 bands): from 25 s to 31 s (both of those: 530 irreducible k-points) on 4 vCPUs (Intel Xeon), summing to 82 s.", "BoltzTraP2, band interpolation and search for valleys (20 atoms, 14 bands, 197 irreducible k-points): 8 s on 4 vCPUs (Intel Xeon).", "Together these used 9.3 vCPU-hours."]}}